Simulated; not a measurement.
{"formula": "Pr2BiN", "space_group": "P4/nmm", "property": "electric field gradients and quadrupole couplings", "method": {"name": "r²SCAN+rVV10", "program": "our DFT code", "known_error": "In our tests on 74 crystals, 83 quadrupole couplings of various elements lay typically 10% from the measured ones, and within 25% four times in five, though small ones can be far off."}, "notes": ["Spin–orbit coupling is left out, which can move the gradients at and beside Bi. In our tests it moved some heavy elements' by next to nothing, and Bi's in Bi₂Se₃ by over half.", "In our tests on five metals of lanthanides with 4f in the core, each relaxed in both codes, our DFT code's and VASP's gradients at atoms other than the lanthanide and Pt differed by up to a quarter, and small ones and their asymmetries by more.", "The remaining notes are on the crystal's structure and ground state.", "Pr is calculated as trivalent, with its 4f electrons held in the core, so their moment and levels are left out. Its PAW file is pslibrary's, regenerated with an added f projector that was set by agreement with VASP.", "The ground state's values with spin–orbit coupling are our DFT code's without it, plus the changes that VASP finds in r²SCAN, since our DFT code can't add it with our PAW files that hold 4f electrons in the core."], "caution": "Some of these results are doubtful; see the notes after them.", "structure": {"origin_choice": 2, "cell": {"a": 4.751, "c": 9.429}, "sites": [["Pr", "2a", 0.75, 0.25, 0], ["Pr", "2c", 0.25, 0.25, 0.3272], ["Bi", "2c", 0.25, 0.25, 0.6951], ["N", "2c", 0.25, 0.25, 0.0835]], "relaxed_in": "r²SCAN+rVV10", "starting_structure": "a calculated one from the Materials Project"}, "values": {"sites": null}, "ground_state": {"method": "r²SCAN+rVV10", "program": "our DFT code", "energy_above_hull_meV_per_atom": 7, "magnetic_order_without_4f_moments": "none"}, "notes_on_the_results": {"notes": ["The gradients are for atoms at rest. Vzz is the tensor's principal value of largest size, in 10²¹ V/m², and η its asymmetry. C_Q is the size of eQVzz/h, for ²⁰⁹Bi, which has spin 9/2 and Q = −422 mb (arXiv:2503.19488). A site's number counts its element's sites in the structure's order. None is given as a value, since a gradient at Bi didn't settle.", "The gradient at Bi didn't settle, since its Vzz of about −1.11 changes by 0.57 on a coarser mesh of k-points.", "Vzz at other sites: Pr1 +19.5, Pr2 −18.2, N −1.40. Vzz at Pr is unsure, since the 4f electrons are frozen as a round shell, which leaves out their own gradient.", "At another element's site that isn't called unsure, a coarser mesh of k-points may change the gradient by up to a quarter, or by 0.04 × 10²¹ V/m² where it is small.", "The remaining notes are on the crystal's structure and ground state.", "The ground state's bands, in r²SCAN+rVV10, touch or overlap only slightly, and that functional can close a real gap."]}, "run_times": {"this_property": ["Our DFT code, r²SCAN+rVV10 single point with electric field gradients, 2 runs (8 atoms, 800 eV cutoff): 19 s (968 k-points) and 22 s (1,728 k-points) on 16 vCPUs (AMD EPYC)."]}}